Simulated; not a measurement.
{"material": "amorphous Ge₀.₈Ta₀.₂O₂.₁ on 4H-SiC", "family": "amorphous insulators on GaN and silicon carbide", "design": {"channel": "4H-SiC", "host": "Ge", "guest": "Ta", "share": 0.2, "nitrogen": 0}, "what": "one periodic stack of amorphous Ge₀.₈Ta₀.₂O₂.₁ and 4H-SiC(0001), with two interfaces", "formula": "Ta6C120Ge24H24O75Si120", "method": "Quenched from the melt with the learned potential PET-MAD, and partly relaxed in r²SCAN with the channel's inner planes held. The barriers use this stack's line-up, HSE06 edges for the channel, and dielectric-dependent PBE0 edges for the vibrating glass. The channel is two mirrored halves, whose backs are capped with hydrogen and face each other across a gap.", "check_against_measurements": {"summary": "Barriers for holes were compared with 18 photoemission values from three groups, mostly of simple oxides on GaN. A change of insulator within one group's values was 0.63 eV off, against 1.03 eV for predicting no change, but among the metal oxides alone it was hardly better than predicting no change. Barriers for electrons failed the same check (1.6 eV off, no better than no change), and oxynitrides, the interface's own dipole and the other properties are unchecked.", "properties": {"barrier for holes": {"bar": "missed, with an error in a change of 0.63 eV, where 0.5 was allowed and predicting no change gives 1.03", "least_change_taken_as_resolved": "0.65 eV"}}, "failed": {"barrier for electrons": "an error in a change of 1.63 eV, against a bar of 0.50 and 1.60 for predicting no change"}}, "known_limit": "Against 12 measured cases on GaN and SiC, ten of this method's conduction edges were within about 0.8 eV, as often high as low. MgO's was about 3 eV too low, and that of an oxide of Al and Ti 1.5 eV too high. So a change in the barrier for electrons between insulators was no better than predicting none.", "caveats": ["By our own rule, a cell is partly crystallised if its cations' strongest Bragg peak is over half a perfect crystal's. Glassy ones have 0.15 to 0.4 of it, and some lie between.", "The hybrid's gaps of these glasses can miss those of real films by about 2 eV either way. Silica's is 9.9 eV against a measured 8.9 (Afanas'ev and Stesmans, 2000), and MgO's barriers on GaN are 2.3 eV for holes and 0.1 for electrons, against a measured 1.2 and 2.8 (Supardan and colleagues, 2019)."], "quench_ps": 13.8, "partly_crystallised": false, "strongest_bragg_peak_of_the_cations": 0.315, "barriers_ev": {"electrons": -0.318, "holes": 3.926}, "r2scan_gap_at_one_k_point_ev": 0.944, "largest_force_left_ev_angstrom": 0.076, "structure_from_learned_potential": {"lattice_angstrom": [[9.228, 5.328, 0.0], [-9.228, 5.328, 0.0], [0.0, 0.0, 45.584]], "sites_fractional": [["Si", 0.0012, 0.5049, 0.6008], ["Si", 0.1667, 0.8377, 0.6], ["Si", 0.9934, 0.9982, 0.6022], ["Si", 0.1728, 0.3372, 0.6026], ["Si", 0.332, 0.6716, 0.6013], ["Si", 0.3321, 0.171, 0.602], ["Si", 0.4995, 0.5049, 0.5992], ["Si", 0.6674, 0.8406, 0.6003], ["Si", 0.5059, 0.007, 0.6018], ["Si", 0.6658, 0.3432, 0.6024], ["Si", 0.8293, 0.6704, 0.6016], ["Si", 0.8364, 0.1719, 0.5988], ["C", 0.167, 0.6707, 0.5865], ["C", 0.3362, 0.0053, 0.5885], ["C", 0.1633, 0.1661, 0.5883], ["C", 0.3332, 0.5053, 0.5873], ["C", 0.4994, 0.8371, 0.5877], ["C", 0.4983, 0.3363, 0.5869], ["C", 0.6666, 0.6723, 0.5868], ["C", 0.8332, 0.0032, 0.5859], ["C", 0.6686, 0.1757, 0.5876], ["C", 0.8338, 0.5056, 0.588], ["C", 0.9976, 0.8345, 0.5877], ["C", 0.0056, 0.3394, 0.588], ["Si", 0.1667, 0.6671, 0.5457], ["Si", 0.3342, 0.0013, 0.5465], ["Si", 0.1657, 0.1664, 0.5466], ["Si", 0.3329, 0.5008, 0.546], ["Si", 0.4997, 0.8338, 0.5461], ["Si", 0.4996, 0.3332, 0.546], ["Si", 0.6669, 0.6678, 0.5457], ["Si", 0.8336, 0.0003, 0.5455], ["Si", 0.6665, 0.1685, 0.5462], ["Si", 0.8333, 0.5011, 0.5463], ["Si", 0.9992, 0.8332, 0.5462], ["Si", 0.0017, 0.3346, 0.5462], ["C", 0.1667, 0.5, 0.5323], ["C", 0.3333, 0.8333, 0.5323], ["C", 0.1667, 1.0, 0.5323], ["C", 0.3333, 0.3333, 0.5323], ["C", 0.5, 0.6667, 0.5323], ["C", 0.5, 0.1667, 0.5323], ["C", 0.6667, 0.5, 0.5323], ["C", 0.8333, 0.8333, 0.5323], ["C", 0.6667, 1.0, 0.5323], ["C", 0.8333, 0.3333, 0.5323], ["C", 0.0, 0.6667, 0.5323], ["C", 0.0, 0.1667, 0.5323], ["Si", 0.1667, 0.5, 0.4907], ["Si", 0.3333, 0.8333, 0.4907], ["Si", 0.1667, 1.0, 0.4907], ["Si", 0.3333, 0.3333, 0.4907], ["Si", 0.5, 0.6667, 0.4907], ["Si", 0.5, 0.1667, 0.4907], ["Si", 0.6667, 0.5, 0.4907], ["Si", 0.8333, 0.8333, 0.4907], ["Si", 0.6667, 1.0, 0.4907], ["Si", 0.8333, 0.3333, 0.4907], ["Si", 0.0, 0.6667, 0.4907], ["Si", 0.0, 0.1667, 0.4907], ["C", 0.1667, 0.6667, 0.4769], ["C", 0.3333, 0.0, 0.4769], ["C", 0.1667, 0.1667, 0.4769], ["C", 0.3333, 0.5, 0.4769], ["C", 0.5, 0.8333, 0.4769], ["C", 0.5, 0.3333, 0.4769], ["C", 0.6667, 0.6667, 0.4769], ["C", 0.8333, 0.0, 0.4769], ["C", 0.6667, 0.1667, 0.4769], ["C", 0.8333, 0.5, 0.4769], ["C", 0.0, 0.8333, 0.4769], ["C", 0.0, 0.3333, 0.4769], ["Si", 0.1667, 0.6667, 0.4355], ["Si", 0.3333, 0.0, 0.4355], ["Si", 0.1667, 0.1667, 0.4355], ["Si", 0.3333, 0.5, 0.4355], ["Si", 0.5, 0.8333, 0.4355], ["Si", 0.5, 0.3333, 0.4355], ["Si", 0.6667, 0.6667, 0.4355], ["Si", 0.8333, 0.0, 0.4355], ["Si", 0.6667, 0.1667, 0.4355], ["Si", 0.8333, 0.5, 0.4355], ["Si", 0.0, 0.8333, 0.4355], ["Si", 0.0, 0.3333, 0.4355], ["C", 1.0, 0.5, 0.4218], ["C", 0.1667, 0.8333, 0.4218], ["C", 0.0, 0.0, 0.4218], ["C", 0.1667, 0.3333, 0.4218], ["C", 0.3333, 0.6667, 0.4218], ["C", 0.3333, 0.1667, 0.4218], ["C", 0.5, 0.5, 0.4218], ["C", 0.6667, 0.8333, 0.4218], ["C", 0.5, 1.0, 0.4218], ["C", 0.6667, 0.3333, 0.4218], ["C", 0.8333, 0.6667, 0.4218], ["C", 0.8333, 0.1667, 0.4218], ["Si", 1.0, 0.5, 0.3802], ["Si", 0.1667, 0.8333, 0.3802], ["Si", 0.0, 0.0, 0.3802], ["Si", 0.1667, 0.3333, 0.3802], ["Si", 0.3333, 0.6667, 0.3802], ["Si", 0.3333, 0.1667, 0.3802], ["Si", 0.5, 0.5, 0.3802], ["Si", 0.6667, 0.8333, 0.3802], ["Si", 0.5, 1.0, 0.3802], ["Si", 0.6667, 0.3333, 0.3802], ["Si", 0.8333, 0.6667, 0.3802], ["Si", 0.8333, 0.1667, 0.3802], ["C", 0.1667, 0.6667, 0.3664], ["C", 0.3333, 0.0, 0.3664], ["C", 0.1667, 0.1667, 0.3664], ["C", 0.3333, 0.5, 0.3664], ["C", 0.5, 0.8333, 0.3664], ["C", 0.5, 0.3333, 0.3664], ["C", 0.6667, 0.6667, 0.3664], ["C", 0.8333, 0.0, 0.3664], ["C", 0.6667, 0.1667, 0.3664], ["C", 0.8333, 0.5, 0.3664], ["C", 0.0, 0.8333, 0.3664], ["C", 0.0, 0.3333, 0.3664], ["H", 0.1667, 0.6667, 0.3429], ["H", 0.3333, 0.0, 0.3429], ["H", 0.1667, 0.1667, 0.3429], ["H", 0.3333, 0.5, 0.3429], ["H", 0.5, 0.8333, 0.3429], ["H", 0.5, 0.3333, 0.3429], ["H", 0.6667, 0.6667, 0.3429], ["H", 0.8333, 0.0, 0.3429], ["H", 0.6667, 0.1667, 0.3429], ["H", 0.8333, 0.5, 0.3429], ["H", 0.0, 0.8333, 0.3429], ["H", 0.0, 0.3333, 0.3429], ["Si", 0.9928, 0.5009, 0.998], ["Si", 0.1734, 0.8369, 0.9978], ["Si", 0.0016, 0.0003, 0.0006], ["Si", 0.1664, 0.335, 0.9995], ["Si", 0.3346, 0.6622, 0.9983], ["Si", 0.3349, 0.168, 0.0021], ["Si", 0.4969, 0.4975, 0.9999], ["Si", 0.6677, 0.8336, 0.9999], ["Si", 0.4992, 0.9999, 0.0001], ["Si", 0.6656, 0.3367, 0.0001], ["Si", 0.8318, 0.666, 0.0005], ["Si", 0.8338, 0.1642, 0.9986], ["C", 0.1669, 0.6658, 0.0115], ["C", 0.334, 0.0002, 0.0146], ["C", 0.1662, 0.1679, 0.014], ["C", 0.3327, 0.4988, 0.0143], ["C", 0.4993, 0.8319, 0.013], ["C", 0.5009, 0.3352, 0.0149], ["C", 0.6642, 0.6659, 0.0135], ["C", 0.8337, 0.9998, 0.0144], ["C", 0.668, 0.1681, 0.0124], ["C", 0.831, 0.5001, 0.0148], ["C", 0.0032, 0.8332, 0.0128], ["C", 0.9977, 0.3341, 0.0123], ["Si", 0.1666, 0.6664, 0.054], ["Si", 0.3331, 0.9995, 0.0554], ["Si", 0.1664, 0.1671, 0.0552], ["Si", 0.3332, 0.4999, 0.0552], ["Si", 0.4996, 0.8327, 0.0547], ["Si", 0.5006, 0.3342, 0.0556], ["Si", 0.6659, 0.6664, 0.055], ["Si", 0.8333, 0.0001, 0.0552], ["Si", 0.6673, 0.1671, 0.0546], ["Si", 0.833, 0.4999, 0.0554], ["Si", 0.0011, 0.8332, 0.0547], ["Si", 0.9994, 0.3336, 0.0543], ["C", 0.1667, 0.5, 0.0689], ["C", 0.3333, 0.8333, 0.0689], ["C", 0.1667, 1.0, 0.0689], ["C", 0.3333, 0.3333, 0.0689], ["C", 0.5, 0.6667, 0.0689], ["C", 0.5, 0.1667, 0.0689], ["C", 0.6667, 0.5, 0.0689], ["C", 0.8333, 0.8333, 0.0689], ["C", 0.6667, 1.0, 0.0689], ["C", 0.8333, 0.3333, 0.0689], ["C", 0.0, 0.6667, 0.0689], ["C", 0.0, 0.1667, 0.0689], ["Si", 0.1667, 0.5, 0.1105], ["Si", 0.3333, 0.8333, 0.1105], ["Si", 0.1667, 1.0, 0.1105], ["Si", 0.3333, 0.3333, 0.1105], ["Si", 0.5, 0.6667, 0.1105], ["Si", 0.5, 0.1667, 0.1105], ["Si", 0.6667, 0.5, 0.1105], ["Si", 0.8333, 0.8333, 0.1105], ["Si", 0.6667, 1.0, 0.1105], ["Si", 0.8333, 0.3333, 0.1105], ["Si", 0.0, 0.6667, 0.1105], ["Si", 0.0, 0.1667, 0.1105], ["C", 0.1667, 0.6667, 0.1243], ["C", 0.3333, 0.0, 0.1243], ["C", 0.1667, 0.1667, 0.1243], ["C", 0.3333, 0.5, 0.1243], ["C", 0.5, 0.8333, 0.1243], ["C", 0.5, 0.3333, 0.1243], ["C", 0.6667, 0.6667, 0.1243], ["C", 0.8333, 0.0, 0.1243], ["C", 0.6667, 0.1667, 0.1243], ["C", 0.8333, 0.5, 0.1243], ["C", 0.0, 0.8333, 0.1243], ["C", 0.0, 0.3333, 0.1243], ["Si", 0.1667, 0.6667, 0.1657], ["Si", 0.3333, 0.0, 0.1657], ["Si", 0.1667, 0.1667, 0.1657], ["Si", 0.3333, 0.5, 0.1657], ["Si", 0.5, 0.8333, 0.1657], ["Si", 0.5, 0.3333, 0.1657], ["Si", 0.6667, 0.6667, 0.1657], ["Si", 0.8333, 0.0, 0.1657], ["Si", 0.6667, 0.1667, 0.1657], ["Si", 0.8333, 0.5, 0.1657], ["Si", 0.0, 0.8333, 0.1657], ["Si", 0.0, 0.3333, 0.1657], ["C", 1.0, 0.5, 0.1794], ["C", 0.1667, 0.8333, 0.1794], ["C", 0.0, 0.0, 0.1794], ["C", 0.1667, 0.3333, 0.1794], ["C", 0.3333, 0.6667, 0.1794], ["C", 0.3333, 0.1667, 0.1794], ["C", 0.5, 0.5, 0.1794], ["C", 0.6667, 0.8333, 0.1794], ["C", 0.5, 1.0, 0.1794], ["C", 0.6667, 0.3333, 0.1794], ["C", 0.8333, 0.6667, 0.1794], ["C", 0.8333, 0.1667, 0.1794], ["Si", 1.0, 0.5, 0.2209], ["Si", 0.1667, 0.8333, 0.2209], ["Si", 0.0, 0.0, 0.2209], ["Si", 0.1667, 0.3333, 0.2209], ["Si", 0.3333, 0.6667, 0.2209], ["Si", 0.3333, 0.1667, 0.2209], ["Si", 0.5, 0.5, 0.2209], ["Si", 0.6667, 0.8333, 0.2209], ["Si", 0.5, 1.0, 0.2209], ["Si", 0.6667, 0.3333, 0.2209], ["Si", 0.8333, 0.6667, 0.2209], ["Si", 0.8333, 0.1667, 0.2209], ["C", 0.1667, 0.6667, 0.2348], ["C", 0.3333, 0.0, 0.2348], ["C", 0.1667, 0.1667, 0.2348], ["C", 0.3333, 0.5, 0.2348], ["C", 0.5, 0.8333, 0.2348], ["C", 0.5, 0.3333, 0.2348], ["C", 0.6667, 0.6667, 0.2348], ["C", 0.8333, 0.0, 0.2348], ["C", 0.6667, 0.1667, 0.2348], ["C", 0.8333, 0.5, 0.2348], ["C", 0.0, 0.8333, 0.2348], ["C", 0.0, 0.3333, 0.2348], ["H", 0.1667, 0.6667, 0.2582], ["H", 0.3333, 0.0, 0.2582], ["H", 0.1667, 0.1667, 0.2582], ["H", 0.3333, 0.5, 0.2582], ["H", 0.5, 0.8333, 0.2582], ["H", 0.5, 0.3333, 0.2582], ["H", 0.6667, 0.6667, 0.2582], ["H", 0.8333, 0.0, 0.2582], ["H", 0.6667, 0.1667, 0.2582], ["H", 0.8333, 0.5, 0.2582], ["H", 0.0, 0.8333, 0.2582], ["H", 0.0, 0.3333, 0.2582], ["O", 0.2838, 0.3283, 0.8123], ["Ge", 0.7754, 0.3646, 0.7044], ["O", 0.848, 0.8088, 0.8582], ["O", 0.3964, 0.1069, 0.9163], ["O", 0.2006, 0.3448, 0.638], ["O", 0.2475, 0.5202, 0.9108], ["O", 0.6581, 0.3522, 0.9639], ["Ge", 0.8202, 0.848, 0.6609], ["O", 0.8376, 0.1637, 0.6341], ["O", 0.6089, 0.7151, 0.8956], ["O", 0.4987, 0.5033, 0.6351], ["O", 0.6874, 0.9569, 0.86], ["O", 0.1241, 0.693, 0.6877], ["O", 0.5797, 0.469, 0.791], ["Ge", 0.162, 0.6779, 0.6512], ["O", 0.7817, 0.5206, 0.6895], ["O", 0.6517, 0.6861, 0.6804], ["Ta", 0.821, 0.5215, 0.9363], ["Ge", 0.232, 0.6367, 0.8871], ["O", 0.6914, 0.7728, 0.7846], ["O", 0.4779, 0.4808, 0.9636], ["O", 0.1106, 0.798, 0.8508], ["Ge", 0.9211, 0.7115, 0.8429], ["O", 0.9422, 0.4845, 0.7229], ["O", 0.4407, 0.0122, 0.7588], ["Ge", 0.1067, 0.1891, 0.8187], ["O", 0.4918, 0.9963, 0.9647], ["O", 0.7358, 0.0959, 0.8088], ["O", 0.0106, 0.1312, 0.7851], ["O", 0.1147, 0.371, 0.7375], ["O", 0.1645, 0.8296, 0.6359], ["O", 0.9959, 0.0017, 0.9647], ["O", 0.8702, 0.6882, 0.9102], ["O", 0.9126, 0.3427, 0.7787], ["O", 0.3449, 0.6469, 0.9626], ["Ge", 0.2665, 0.3745, 0.7211], ["O", 0.2093, 0.255, 0.6919], ["O", 0.6415, 0.4199, 0.9146], ["O", 0.9694, 0.9715, 0.6374], ["O", 0.6841, 0.8433, 0.9639], ["Ge", 0.6407, 0.504, 0.6592], ["O", 0.8586, 0.6344, 0.7527], ["O", 0.6053, 0.5869, 0.7378], ["O", 0.9347, 0.8173, 0.6876], ["Ge", 0.2127, 0.9575, 0.8322], ["Ge", 0.3141, 0.481, 0.9427], ["O", 0.1175, 0.627, 0.7713], ["Ta", 0.6987, 0.0562, 0.6629], ["Ge", 0.521, 0.7469, 0.7744], ["O", 0.3652, 0.5519, 0.7059], ["Ge", 0.0359, 0.4606, 0.7533], ["O", 0.7684, 0.0782, 0.7485], ["O", 0.5398, 0.8084, 0.7365], ["O", 0.388, 0.7303, 0.8644], ["O", 0.5445, 0.9916, 0.6953], ["Ge", 0.9119, 0.443, 0.8711], ["O", 0.0961, 0.5292, 0.8612], ["O", 0.3171, 0.6767, 0.6378], ["Ge", 0.5503, 0.8348, 0.8837], ["O", 0.1711, 0.3451, 0.9638], ["O", 0.3383, 0.3161, 0.7496], ["O", 0.2253, 0.7765, 0.9064], ["O", 0.3478, 0.1787, 0.967], ["O", 0.203, 0.8563, 0.9622], ["O", 0.0126, 0.5198, 0.6369], ["O", 0.3792, 0.5688, 0.7758], ["O", 0.4614, 0.8312, 0.7988], ["O", 0.4027, 0.0388, 0.8268], ["O", 0.8568, 0.9639, 0.9115], ["O", 0.8208, 0.6558, 0.9652], ["Ge", 0.3233, 0.3118, 0.6601], ["O", 0.5153, 0.9201, 0.9122], ["O", 0.4889, 0.3833, 0.6814], ["O", 0.8366, 0.5293, 0.8502], ["O", 0.6783, 0.8593, 0.6363], ["O", 0.6679, 0.3723, 0.6377], ["Ta", 0.594, 0.0537, 0.7329], ["O", 0.5367, 0.0149, 0.6371], ["Ge", 0.7064, 0.6238, 0.7709], ["Ta", 0.4661, 0.296, 0.9351], ["O", 0.8346, 0.1444, 0.9623], ["O", 0.3311, 0.1788, 0.6379], ["O", 0.9596, 0.5025, 0.9633], ["O", 0.1311, 0.0582, 0.8363], ["O", 0.3503, 0.359, 0.9191], ["Ge", 0.3967, 0.415, 0.7823], ["O", 0.1992, 0.8859, 0.794], ["O", 0.9169, 0.4621, 0.9085], ["O", 0.7934, 0.9732, 0.6831], ["O", 0.7847, 0.2625, 0.8629], ["Ge", 0.7974, 0.7883, 0.8963], ["O", 0.6451, 0.2517, 0.7299], ["O", 0.9912, 0.2087, 0.8428], ["O", 0.7999, 0.6706, 0.6385], ["Ge", 0.393, 0.9447, 0.794], ["Ta", 0.9761, 0.7003, 0.709], ["Ge", 0.7991, 0.1261, 0.8458], ["O", 0.0945, 0.8277, 0.7389], ["Ge", 0.8636, 0.1602, 0.7809], ["O", 0.7883, 0.2419, 0.6826], ["Ta", 0.3581, 0.9277, 0.9322], ["Ge", 0.5491, 0.6687, 0.7122], ["O", 0.9135, 0.7234, 0.8031], ["Ge", 0.8411, 0.9914, 0.9488], ["Ge", 0.0366, 0.7384, 0.7741]]}, "structure_after_r2scan": {"lattice_angstrom": [[9.228, 5.328, 0.0], [-9.228, 5.328, 0.0], [0.0, 0.0, 45.584]], "sites_fractional": [["Si", 0.0001, 0.5019, 0.6012], ["Si", 0.1658, 0.8347, 0.6], ["Si", 0.9936, 0.9949, 0.6022], ["Si", 0.1722, 0.3332, 0.6029], ["Si", 0.3313, 0.6675, 0.601], ["Si", 0.3319, 0.1662, 0.6011], ["Si", 0.4985, 0.5007, 0.599], ["Si", 0.6655, 0.8357, 0.5997], ["Si", 0.5026, 0.0009, 0.6011], ["Si", 0.6649, 0.3385, 0.6019], ["Si", 0.8295, 0.6674, 0.6007], ["Si", 0.8332, 0.1681, 0.6007], ["C", 0.1658, 0.6674, 0.5867], ["C", 0.3348, 0.0009, 0.588], ["C", 0.1628, 0.1632, 0.5883], ["C", 0.3321, 0.5017, 0.5874], ["C", 0.4981, 0.8327, 0.5872], ["C", 0.498, 0.333, 0.5867], ["C", 0.6658, 0.6687, 0.5867], ["C", 0.8326, 0.0016, 0.5869], ["C", 0.6669, 0.1712, 0.588], ["C", 0.8332, 0.502, 0.5879], ["C", 0.9977, 0.8322, 0.5875], ["C", 0.003, 0.3348, 0.5892], ["Si", 0.1665, 0.6665, 0.5457], ["Si", 0.334, 0.0004, 0.5461], ["Si", 0.1654, 0.1658, 0.5465], ["Si", 0.3327, 0.5002, 0.5459], ["Si", 0.4994, 0.8329, 0.5458], ["Si", 0.4996, 0.3327, 0.5457], ["Si", 0.6667, 0.6673, 0.5455], ["Si", 0.8336, 0.0005, 0.5458], ["Si", 0.6664, 0.1678, 0.5462], ["Si", 0.8334, 0.5005, 0.5461], ["Si", 0.9993, 0.8329, 0.5459], ["Si", 0.001, 0.3335, 0.5466], ["C", 0.1667, 0.5, 0.5323], ["C", 0.3333, 0.8333, 0.5323], ["C", 0.1667, 1.0, 0.5323], ["C", 0.3333, 0.3333, 0.5323], ["C", 0.5, 0.6667, 0.5323], ["C", 0.5, 0.1667, 0.5323], ["C", 0.6667, 0.5, 0.5323], ["C", 0.8333, 0.8333, 0.5323], ["C", 0.6667, 1.0, 0.5323], ["C", 0.8333, 0.3333, 0.5323], ["C", 0.0, 0.6667, 0.5323], ["C", 0.0, 0.1667, 0.5323], ["Si", 0.1667, 0.5, 0.4907], ["Si", 0.3333, 0.8333, 0.4907], ["Si", 0.1667, 1.0, 0.4907], ["Si", 0.3333, 0.3333, 0.4907], ["Si", 0.5, 0.6667, 0.4907], ["Si", 0.5, 0.1667, 0.4907], ["Si", 0.6667, 0.5, 0.4907], ["Si", 0.8333, 0.8333, 0.4907], ["Si", 0.6667, 1.0, 0.4907], ["Si", 0.8333, 0.3333, 0.4907], ["Si", 0.0, 0.6667, 0.4907], ["Si", 0.0, 0.1667, 0.4907], ["C", 0.1667, 0.6667, 0.4769], ["C", 0.3333, 0.0, 0.4769], ["C", 0.1667, 0.1667, 0.4769], ["C", 0.3333, 0.5, 0.4769], ["C", 0.5, 0.8333, 0.4769], ["C", 0.5, 0.3333, 0.4769], ["C", 0.6667, 0.6667, 0.4769], ["C", 0.8333, 0.0, 0.4769], ["C", 0.6667, 0.1667, 0.4769], ["C", 0.8333, 0.5, 0.4769], ["C", 0.0, 0.8333, 0.4769], ["C", 0.0, 0.3333, 0.4769], ["Si", 0.1667, 0.6667, 0.4355], ["Si", 0.3333, 0.0, 0.4355], ["Si", 0.1667, 0.1667, 0.4355], ["Si", 0.3333, 0.5, 0.4355], ["Si", 0.5, 0.8333, 0.4355], ["Si", 0.5, 0.3333, 0.4355], ["Si", 0.6667, 0.6667, 0.4355], ["Si", 0.8333, 0.0, 0.4355], ["Si", 0.6667, 0.1667, 0.4355], ["Si", 0.8333, 0.5, 0.4355], ["Si", 0.0, 0.8333, 0.4355], ["Si", 0.0, 0.3333, 0.4355], ["C", 1.0, 0.5, 0.4218], ["C", 0.1667, 0.8333, 0.4218], ["C", 0.0, 0.0, 0.4218], ["C", 0.1667, 0.3333, 0.4218], ["C", 0.3333, 0.6667, 0.4218], ["C", 0.3333, 0.1667, 0.4218], ["C", 0.5, 0.5, 0.4218], ["C", 0.6667, 0.8333, 0.4218], ["C", 0.5, 1.0, 0.4218], ["C", 0.6667, 0.3333, 0.4218], ["C", 0.8333, 0.6667, 0.4218], ["C", 0.8333, 0.1667, 0.4218], ["Si", 1.0, 0.5, 0.3802], ["Si", 0.1667, 0.8333, 0.3802], ["Si", 0.0, 0.0, 0.3802], ["Si", 0.1667, 0.3333, 0.3802], ["Si", 0.3333, 0.6667, 0.3802], ["Si", 0.3333, 0.1667, 0.3802], ["Si", 0.5, 0.5, 0.3802], ["Si", 0.6667, 0.8333, 0.3802], ["Si", 0.5, 1.0, 0.3802], ["Si", 0.6667, 0.3333, 0.3802], ["Si", 0.8333, 0.6667, 0.3802], ["Si", 0.8333, 0.1667, 0.3802], ["C", 0.1667, 0.6667, 0.3664], ["C", 0.3333, 0.0, 0.3664], ["C", 0.1667, 0.1667, 0.3664], ["C", 0.3333, 0.5, 0.3664], ["C", 0.5, 0.8333, 0.3664], ["C", 0.5, 0.3333, 0.3664], ["C", 0.6667, 0.6667, 0.3664], ["C", 0.8333, 0.0, 0.3664], ["C", 0.6667, 0.1667, 0.3664], ["C", 0.8333, 0.5, 0.3664], ["C", 0.0, 0.8333, 0.3664], ["C", 0.0, 0.3333, 0.3664], ["H", 0.1667, 0.6667, 0.3429], ["H", 0.3333, 0.0, 0.3429], ["H", 0.1667, 0.1667, 0.3429], ["H", 0.3333, 0.5, 0.3429], ["H", 0.5, 0.8333, 0.3429], ["H", 0.5, 0.3333, 0.3429], ["H", 0.6667, 0.6667, 0.3429], ["H", 0.8333, 0.0, 0.3429], ["H", 0.6667, 0.1667, 0.3429], ["H", 0.8333, 0.5, 0.3429], ["H", 0.0, 0.8333, 0.3429], ["H", 0.0, 0.3333, 0.3429], ["Si", 0.9937, 0.4987, 0.9989], ["Si", 0.1738, 0.8349, 0.9984], ["Si", 0.0023, 0.9988, 0.0008], ["Si", 0.1668, 0.3335, 0.9998], ["Si", 0.3347, 0.6607, 0.9988], ["Si", 0.3356, 0.1664, 0.0024], ["Si", 0.4977, 0.4966, 0.0004], ["Si", 0.6681, 0.8319, 0.0002], ["Si", 0.5001, 0.998, 0.0007], ["Si", 0.6657, 0.3345, 0.0007], ["Si", 0.8319, 0.6641, 0.0005], ["Si", 0.8343, 0.1624, 0.9987], ["C", 0.1672, 0.6642, 0.0118], ["C", 0.3347, 0.9988, 0.0147], ["C", 0.167, 0.1664, 0.0139], ["C", 0.3331, 0.4975, 0.0144], ["C", 0.4999, 0.8304, 0.0132], ["C", 0.5012, 0.3339, 0.015], ["C", 0.6651, 0.6646, 0.0135], ["C", 0.8343, 0.9984, 0.0144], ["C", 0.6686, 0.1665, 0.0125], ["C", 0.8314, 0.4989, 0.0149], ["C", 0.0033, 0.8315, 0.0126], ["C", 0.9981, 0.3322, 0.0124], ["Si", 0.1667, 0.6661, 0.0542], ["Si", 0.3332, 0.9992, 0.0555], ["Si", 0.1665, 0.1668, 0.0552], ["Si", 0.3332, 0.4996, 0.0553], ["Si", 0.4997, 0.8323, 0.0548], ["Si", 0.5006, 0.334, 0.0557], ["Si", 0.666, 0.6661, 0.0551], ["Si", 0.8334, 0.9999, 0.0553], ["Si", 0.6674, 0.1668, 0.0547], ["Si", 0.8329, 0.4997, 0.0555], ["Si", 0.001, 0.8328, 0.0547], ["Si", 0.9993, 0.3331, 0.0545], ["C", 0.1667, 0.5, 0.0689], ["C", 0.3333, 0.8333, 0.0689], ["C", 0.1667, 1.0, 0.0689], ["C", 0.3333, 0.3333, 0.0689], ["C", 0.5, 0.6667, 0.0689], ["C", 0.5, 0.1667, 0.0689], ["C", 0.6667, 0.5, 0.0689], ["C", 0.8333, 0.8333, 0.0689], ["C", 0.6667, 1.0, 0.0689], ["C", 0.8333, 0.3333, 0.0689], ["C", 0.0, 0.6667, 0.0689], ["C", 0.0, 0.1667, 0.0689], ["Si", 0.1667, 0.5, 0.1105], ["Si", 0.3333, 0.8333, 0.1105], ["Si", 0.1667, 1.0, 0.1105], ["Si", 0.3333, 0.3333, 0.1105], ["Si", 0.5, 0.6667, 0.1105], ["Si", 0.5, 0.1667, 0.1105], ["Si", 0.6667, 0.5, 0.1105], ["Si", 0.8333, 0.8333, 0.1105], ["Si", 0.6667, 1.0, 0.1105], ["Si", 0.8333, 0.3333, 0.1105], ["Si", 0.0, 0.6667, 0.1105], ["Si", 0.0, 0.1667, 0.1105], ["C", 0.1667, 0.6667, 0.1243], ["C", 0.3333, 0.0, 0.1243], ["C", 0.1667, 0.1667, 0.1243], ["C", 0.3333, 0.5, 0.1243], ["C", 0.5, 0.8333, 0.1243], ["C", 0.5, 0.3333, 0.1243], ["C", 0.6667, 0.6667, 0.1243], ["C", 0.8333, 0.0, 0.1243], ["C", 0.6667, 0.1667, 0.1243], ["C", 0.8333, 0.5, 0.1243], ["C", 0.0, 0.8333, 0.1243], ["C", 0.0, 0.3333, 0.1243], ["Si", 0.1667, 0.6667, 0.1657], ["Si", 0.3333, 0.0, 0.1657], ["Si", 0.1667, 0.1667, 0.1657], ["Si", 0.3333, 0.5, 0.1657], ["Si", 0.5, 0.8333, 0.1657], ["Si", 0.5, 0.3333, 0.1657], ["Si", 0.6667, 0.6667, 0.1657], ["Si", 0.8333, 0.0, 0.1657], ["Si", 0.6667, 0.1667, 0.1657], ["Si", 0.8333, 0.5, 0.1657], ["Si", 0.0, 0.8333, 0.1657], ["Si", 0.0, 0.3333, 0.1657], ["C", 1.0, 0.5, 0.1794], ["C", 0.1667, 0.8333, 0.1794], ["C", 0.0, 0.0, 0.1794], ["C", 0.1667, 0.3333, 0.1794], ["C", 0.3333, 0.6667, 0.1794], ["C", 0.3333, 0.1667, 0.1794], ["C", 0.5, 0.5, 0.1794], ["C", 0.6667, 0.8333, 0.1794], ["C", 0.5, 1.0, 0.1794], ["C", 0.6667, 0.3333, 0.1794], ["C", 0.8333, 0.6667, 0.1794], ["C", 0.8333, 0.1667, 0.1794], ["Si", 1.0, 0.5, 0.2209], ["Si", 0.1667, 0.8333, 0.2209], ["Si", 0.0, 0.0, 0.2209], ["Si", 0.1667, 0.3333, 0.2209], ["Si", 0.3333, 0.6667, 0.2209], ["Si", 0.3333, 0.1667, 0.2209], ["Si", 0.5, 0.5, 0.2209], ["Si", 0.6667, 0.8333, 0.2209], ["Si", 0.5, 1.0, 0.2209], ["Si", 0.6667, 0.3333, 0.2209], ["Si", 0.8333, 0.6667, 0.2209], ["Si", 0.8333, 0.1667, 0.2209], ["C", 0.1667, 0.6667, 0.2348], ["C", 0.3333, 0.0, 0.2348], ["C", 0.1667, 0.1667, 0.2348], ["C", 0.3333, 0.5, 0.2348], ["C", 0.5, 0.8333, 0.2348], ["C", 0.5, 0.3333, 0.2348], ["C", 0.6667, 0.6667, 0.2348], ["C", 0.8333, 0.0, 0.2348], ["C", 0.6667, 0.1667, 0.2348], ["C", 0.8333, 0.5, 0.2348], ["C", 0.0, 0.8333, 0.2348], ["C", 0.0, 0.3333, 0.2348], ["H", 0.1667, 0.6667, 0.2582], ["H", 0.3333, 0.0, 0.2582], ["H", 0.1667, 0.1667, 0.2582], ["H", 0.3333, 0.5, 0.2582], ["H", 0.5, 0.8333, 0.2582], ["H", 0.5, 0.3333, 0.2582], ["H", 0.6667, 0.6667, 0.2582], ["H", 0.8333, 0.0, 0.2582], ["H", 0.6667, 0.1667, 0.2582], ["H", 0.8333, 0.5, 0.2582], ["H", 0.0, 0.8333, 0.2582], ["H", 0.0, 0.3333, 0.2582], ["O", 0.2742, 0.301, 0.8118], ["Ge", 0.768, 0.3523, 0.7027], ["O", 0.8676, 0.8067, 0.8585], ["O", 0.4003, 0.0946, 0.9164], ["O", 0.2007, 0.3368, 0.6385], ["O", 0.2758, 0.5226, 0.91], ["O", 0.6588, 0.348, 0.9643], ["Ge", 0.8257, 0.8342, 0.6604], ["O", 0.8231, 0.1584, 0.6366], ["O", 0.6179, 0.704, 0.8942], ["O", 0.4976, 0.4951, 0.6348], ["O", 0.6865, 0.9439, 0.86], ["O", 0.1366, 0.693, 0.6881], ["O", 0.5663, 0.4143, 0.7881], ["Ge", 0.1652, 0.6759, 0.6508], ["O", 0.7849, 0.51, 0.6872], ["O", 0.6498, 0.6628, 0.6789], ["Ta", 0.8226, 0.5143, 0.9372], ["Ge", 0.2403, 0.6301, 0.8877], ["O", 0.6936, 0.717, 0.7816], ["O", 0.4804, 0.4806, 0.9638], ["O", 0.129, 0.7971, 0.8533], ["Ge", 0.9388, 0.7045, 0.8445], ["O", 0.9468, 0.4631, 0.7173], ["O", 0.4552, 0.9951, 0.7568], ["Ge", 0.099, 0.1529, 0.8151], ["O", 0.495, 0.9926, 0.9649], ["O", 0.7404, 0.0878, 0.8094], ["O", 0.0012, 0.1181, 0.782], ["O", 0.0988, 0.3286, 0.7344], ["O", 0.1647, 0.8264, 0.636], ["O", 0.9961, 0.9991, 0.9648], ["O", 0.8787, 0.6816, 0.9099], ["O", 0.8956, 0.321, 0.7732], ["O", 0.3445, 0.6446, 0.9629], ["Ge", 0.254, 0.3331, 0.72], ["O", 0.2062, 0.2176, 0.6903], ["O", 0.6451, 0.4125, 0.9146], ["O", 0.9704, 0.9655, 0.6376], ["O", 0.6852, 0.84, 0.964], ["Ge", 0.6392, 0.4954, 0.6581], ["O", 0.8591, 0.5866, 0.7539], ["O", 0.6056, 0.5313, 0.733], ["O", 0.9352, 0.8007, 0.688], ["Ge", 0.2272, 0.9286, 0.828], ["Ge", 0.3219, 0.4781, 0.9439], ["O", 0.1231, 0.5947, 0.7662], ["Ta", 0.6806, 0.0195, 0.662], ["Ge", 0.5319, 0.7111, 0.7713], ["O", 0.3558, 0.5115, 0.7059], ["Ge", 0.0298, 0.4299, 0.7485], ["O", 0.7475, 0.05, 0.7479], ["O", 0.5509, 0.7625, 0.7338], ["O", 0.3925, 0.7252, 0.8641], ["O", 0.5298, 0.95, 0.6946], ["Ge", 0.9202, 0.4326, 0.8729], ["O", 0.1032, 0.5172, 0.8627], ["O", 0.3178, 0.6716, 0.6377], ["Ge", 0.5534, 0.8215, 0.8843], ["O", 0.173, 0.3449, 0.964], ["O", 0.3183, 0.2732, 0.7492], ["O", 0.2254, 0.7618, 0.9077], ["O", 0.3516, 0.1748, 0.9673], ["O", 0.2058, 0.8525, 0.9626], ["O", 0.0125, 0.5187, 0.6375], ["O", 0.3828, 0.5364, 0.7743], ["O", 0.4957, 0.815, 0.7953], ["O", 0.4176, 0.0164, 0.8231], ["O", 0.8578, 0.9561, 0.9117], ["O", 0.8205, 0.6502, 0.965], ["Ge", 0.321, 0.2959, 0.6591], ["O", 0.518, 0.9031, 0.9134], ["O", 0.4875, 0.3692, 0.6802], ["O", 0.8477, 0.5222, 0.8523], ["O", 0.6741, 0.8486, 0.6363], ["O", 0.6686, 0.364, 0.6376], ["Ta", 0.6007, 0.0616, 0.7279], ["O", 0.5255, 0.997, 0.6367], ["Ge", 0.6938, 0.563, 0.767], ["Ta", 0.4684, 0.2842, 0.9349], ["O", 0.835, 0.1412, 0.9623], ["O", 0.3309, 0.1659, 0.637], ["O", 0.9607, 0.4984, 0.9639], ["O", 0.1281, 0.008, 0.8186], ["O", 0.3495, 0.3447, 0.9205], ["Ge", 0.3865, 0.3759, 0.7814], ["O", 0.2181, 0.8298, 0.7937], ["O", 0.9183, 0.4474, 0.91], ["O", 0.7909, 0.9518, 0.6826], ["O", 0.8059, 0.2525, 0.8625], ["Ge", 0.8071, 0.7832, 0.8963], ["O", 0.637, 0.2577, 0.7299], ["O", 0.9938, 0.1593, 0.8433], ["O", 0.8021, 0.6658, 0.6379], ["Ge", 0.4146, 0.9177, 0.7915], ["Ta", 0.9792, 0.6833, 0.7087], ["Ge", 0.8078, 0.109, 0.846], ["O", 0.0823, 0.8031, 0.7406], ["Ge", 0.8518, 0.1416, 0.7791], ["O", 0.7529, 0.1908, 0.6904], ["Ta", 0.3605, 0.9162, 0.9333], ["Ge", 0.5425, 0.6216, 0.7109], ["O", 0.9372, 0.701, 0.8046], ["Ge", 0.8412, 0.988, 0.949], ["Ge", 0.0412, 0.7023, 0.7746]]}, "definitions": "The barrier for holes is the channel's valence edge less the insulator's, and that for electrons is the insulator's conduction edge less the channel's. By our own rule, the glass's valence edge passes over one filled level for every 20 anions, which in oxides usually puts it 0.2 to 0.7 eV under the highest, and with nitrogen can put it further. Its conduction edge passes over up to as many empty levels that are spread over fewer than ten atoms.", "run_times": ["r²SCAN and HSE06 on the channel's crystal (8 atoms): 8 s on 16 vCPUs (Intel Xeon).", "melt, quench and vibrations of the glass with PET-MAD, 6 runs (124 atoms): 3,157 to 3,277 s each on 4 vCPUs (AMD EPYC).", "r²SCAN relaxation of the glass in the DFT code, 6 runs (124 atoms): 224 to 612 s each on 16 vCPUs (AMD EPYC).", "levels of the glass in the DFT code, once with HSE06 and twice with dielectric-dependent PBE0, 6 runs (124 atoms): 519 to 824 s each on 16 vCPUs (AMD EPYC).", "melt and quench of the insulator on the channel with PET-MAD, 10 runs (273 atoms): 649 to 1,565 s each on 16 vCPUs (AMD EPYC, Intel Xeon).", "r²SCAN relaxation of the stack in the DFT code, 10 runs (369 atoms): 189 to 391 s each on 16 vCPUs (AMD EPYC, Intel Xeon)."]}